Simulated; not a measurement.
{"formula": "NaTbSeS", "space_group": "R3m", "property": "effective masses", "method": {"name": "r²SCAN without spin–orbit coupling or phonons, as the bare bands' conductivity masses, averaged over each edge's carriers at 300 K", "program": "Our DFT code and BoltzTraP2 26.3.1", "known_error": "We have no test with 4f electrons in the core, and in our tests against HSE06 with spin–orbit coupling, r²SCAN's mean masses were 8% off for the electrons of 12 semiconductors and 13% off for the holes of nine, which were mostly too light."}, "notes": ["A carrier's mass is the harmonic mean over directions.", "The distance to the next band is the least at one k-point, among the states within 0.1 eV of the edge.", "Real 4f levels, which are left out, can lie within the gap, and then take the place of a band edge.", "Spin–orbit coupling splits a degenerate valence top, and can make the holes' density-of-states mass lighter.", "Coordinates of k are in the reciprocal axes of the conventional cell.", "The remaining notes are on the crystal's structure and ground state.", "Tb is calculated as trivalent, with its 4f electrons held in the core, so their moment and levels are left out. Its PAW file is pslibrary's, regenerated with an added f projector that was set by agreement with VASP.", "The gap in r²SCAN is usually too narrow, but the 4f levels that are left out, above all Pr's and Tb's, can really lie inside a wide gap, and make the real one narrower still."], "values": {"electron_mass_mₑ": 0.53, "electron_masses_by_direction_mₑ": {"in the ab plane": 0.47, "along c": 0.71}, "electron_density_of_states_mass_mₑ": 1.4, "effective_density_of_conduction_states_at_300_K_per_cm3": 4e+19, "conduction_bottom_at": "zone-boundary point k = (0, 0.5, 1)", "distance_to_the_next_conduction_band_eV": 2.45, "hole_mass_mₑ": 0.86, "hole_masses_by_direction_mₑ": {"in the ab plane": 0.61, "along c": 4.2}, "hole_density_of_states_mass_mₑ": 1.7, "effective_density_of_valence_states_at_300_K_per_cm3": 5.7e+19, "valence_top_at": "Γ", "distance_to_the_next_valence_band_eV": 0.0}, "structure": {"cell": {"a": 4.065, "c": 20.335}, "sites": [["Na", "3a", 0, 0, 0], ["Tb", "3a", 0, 0, 0.4943], ["Se", "3a", 0, 0, 0.242], ["S", "3a", 0, 0, 0.7552]], "relaxed_in": "r²SCAN", "starting_structure": "a calculated one from the Alexandria database"}, "ground_state": {"method": "r²SCAN", "program": "our DFT code", "energy_above_hull_meV_per_atom": 5, "magnetic_order_without_4f_moments": "none"}, "notes_on_the_results": {"notes": ["Two bands meet at the valence top, to within 5 meV."]}, "run_times": {"this_property": ["Our DFT code, r²SCAN single point with band energies, 6 runs (4 atoms, 108 k-points): from 15 s (bands at 58 k-points) to 22 s (bands at 320 k-points) on 4 vCPUs (Intel Xeon), summing to 1.9 min.", "BoltzTraP2, band interpolation and Boltzmann transport (4 atoms, 4 bands, 761 irreducible k-points): 43 s on 4 vCPUs (AMD EPYC).", "Together these used 11 vCPU-minutes."]}}